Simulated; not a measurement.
{"formula": "Au8In2Al", "space_group": "Immm", "property": "orbital make-up of the electronic states", "method": {"name": "r²SCAN, with Löwdin's projections of the states", "program": "our DFT code", "known_error": "In our tests on 61 crystals, our DFT code and VASP agreed within 0.05 eV on a centre and 1 point on a share nine times in ten, but another choice of orbitals often changes a share by 10 to 60% of itself, and typically moves a centre by 0.1 eV, or by 0.3 for an early metal's d and 0.7 for a metal's p."}, "notes": ["Our DFT code projects the states on free atoms' orbitals, made orthogonal by Löwdin's method, and our own script averages over energy, so counts and shares are approximate.", "A shell's centre is the mean energy of the middle 80% of its filled states, over all its element's atoms, and its marks are the means around their 10% and 90% points. Its count includes its share of the bonds, so a formally empty shell has one too.", "Energies are from the Fermi level, and states are counted down to −12 eV, or −17 for In 5s, In 5p and Al 3p. A shell may have gaps between its marks, so its centre is a mean and needn't be a level. Weight in a distant band can pull a mark far out, and the centre too.", "Densities of states are of both spins, and are converged to about 5%, except beside narrow peaks and in dips. Those at the Fermi level are averaged over about 0.1 eV, so beside a steep edge they take in its tail.", "The rest of the states lies in shells that aren't named, such as most elements' outer s, or in no orbital, as between the atoms. Most metals' empty p shells aren't projected on, so their neighbours' counts and shares take in part of that weight.", "These states are calculated without spin–orbit coupling, which would split Au 5d and In 5p."], "caution": "The crystal's structure or ground state is in some doubt; see the notes after the results.", "structure": {"cell": {"a": 4.501, "b": 6.744, "c": 13.467}, "sites": [["Au", "4g", 0, 0.2352, 0], ["Au", "4i", 0, 0, 0.1859], ["Au", "8l", 0, 0.2346, 0.3658], ["In", "4j", 0.5, 0, 0.3238], ["Al", "2b", 0, 0.5, 0.5]], "relaxed_in": "r²SCAN", "starting_structure": "a calculated one from the Alexandria database"}, "values": {"filled_shells": {"Au 5d": {"electrons_per_atom": 9.7, "centre_eV": -4.81, "lower_mark_eV": -6.5, "upper_mark_eV": -3.2}, "In 5s": {"electrons_per_atom": 1.3, "centre_eV": -6.28, "lower_mark_eV": -9.0, "upper_mark_eV": -1.2}, "In 5p": {"electrons_per_atom": 2.4, "centre_eV": -3.96, "lower_mark_eV": -7.5, "upper_mark_eV": -0.6}, "Al 3p": {"electrons_per_atom": 2.6, "centre_eV": -4.41, "lower_mark_eV": -7.6, "upper_mark_eV": -0.7}}, "states_at_the_fermi_level_per_eV_per_atom": 0.27, "mean_states_per_eV_per_atom_in_ranges_from_the_fermi_level": {"−1.5 to 0 eV": 0.28, "−0.3 to 0 eV": 0.27, "0 to 0.3 eV": 0.25, "0 to 1.5 eV": 0.25}, "shares_at_the_fermi_level_percent": {"In 5p": 27, "Au 5d": 21, "Al 3p": 10, "In 5s": 8, "the rest": 33}, "states_at_the_fermi_level_per_eV_per_atom_of_its_element": {"Au 5d": 0.079, "In 5s": 0.12, "In 5p": 0.4, "Al 3p": 0.31}}, "ground_state": {"method": "r²SCAN", "program": "our DFT code", "energy_above_hull_meV_per_atom": 18, "magnetic_order": "none"}, "notes_on_the_results": {"notes": ["Within 1.5 eV of the Fermi level the density of states, per eV and atom and averaged over about 0.1 eV, is highest (0.32) at the lower end of that range. Within 1.5 eV of the Fermi level it is lowest (0.19) at +1.00 eV.", "The remaining notes are on the crystal's structure and ground state.", "Started from a learned potential's guess instead, DFT relaxes the crystal into another form, with space group Immm and 18.91 Å³ per atom, which is 5 meV per atom lower."]}, "run_times": {"this_property": ["Our DFT code, r²SCAN single point with density of states (11 atoms, 8×8×8 k-mesh, 15×15×15 k-mesh for the density of states): 54 s on 16 vCPUs (AMD EPYC)."]}}